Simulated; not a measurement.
{"formula": "Zr4CuAl2", "space_group": "I4mm", "property": "relaxed structure and formation energy", "method": {"name": "r²SCAN", "program": "dft", "known_error": "On alloys and other crystals with few anions or none in our tests, it missed measured formation enthalpies by 0.05 eV per atom and volumes by 1.5% on average. Its competing phases and elements may have used any of our builds. Put on one zero, their energies agreed within 0.13 meV per atom in nine of ten, but about one magnetic run in fifty ended in another state."}, "notes": ["A learned potential took the relaxation's first steps, and DFT finished it. No distortion of lower symmetry was looked for, except any that an order of spins or orbitals brings, so the crystal may be unstable against one.", "The hull is built from a list of measured and predicted phases of these elements, in the same method. Most of those were relaxed by a learned potential and then loosely by DFT, which in a few left the potential's cell as it was.", "In our tests the cohesive energies of 22 transition metals missed by 0.4 eV per atom on average, and a compound carries its elements' errors in proportion.", "The states at the Fermi level are averaged over about 0.1 eV.", "A label such as Zr1 counts that element's sites, in the structure's order.", "The formation energy is relative to ω-Zr (lower in r²SCAN than its usual form), fcc Cu and fcc Al.", "Our list of phases has no other structure of this formula, so none was compared."], "structure": {"cell": {"a": 3.077, "c": 28.434}, "sites": [["Zr", "2a", 0, 0, 0], ["Zr", "2a", 0, 0, 0.1279], ["Zr", "2a", 0, 0, 0.2708], ["Zr", "2a", 0, 0, 0.4173], ["Cu", "2a", 0, 0, 0.5635], ["Al", "2a", 0, 0, 0.6986], ["Al", "2a", 0, 0, 0.8435]], "relaxed_in": "r²SCAN", "before_relaxation": {"source": "a calculated one from the Alexandria database", "space_group": "I4mm", "cell": {"a": 3.089, "c": 28.495}, "sites": [["Zr", "2a", 0, 0, 0], ["Zr", "2a", 0, 0, 0.1298], ["Zr", "2a", 0, 0, 0.2726], ["Zr", "2a", 0, 0, 0.4176], ["Cu", "2a", 0, 0, 0.5646], ["Al", "2a", 0, 0, 0.7005], ["Al", "2a", 0, 0, 0.8444]]}}, "values": {"formation_energy_eV_per_atom": -0.308, "energy_above_hull_meV_per_atom": 83, "cohesive_energy_eV_per_atom": 5.14, "band_gap_eV": 0.0, "states_at_fermi_level_per_eV_per_atom": 0.67, "unenhanced_sommerfeld_coefficient_mJ_per_K2_per_mol_of_atoms": 1.57, "density_g_per_cm3": 5.95, "volume_Å3_per_atom": 19.22, "magnetic_order": "none", "dimensions_of_bonding": 3, "is_polar": true, "nearest_neighbours_Å": {"Zr–Cu": 2.83, "Zr–Al": 2.96}, "neighbours": {"Zr1": "4 Cu at 2.83 Å and 9 Zr (4 at 3.08, 4 at 3.20 and 1 at 3.64 Å)", "Zr2": "4 Cu at 2.84 Å, 4 Al at 2.96 Å and 5 Zr (4 at 3.08 and 1 at 3.64 Å)", "Zr3": "8 Al (4 at 2.99 and 4 at 3.00 Å) and 4 Zr at 3.08 Å [cuboctahedron]", "Zr4": "4 Al at 3.02 Å and 8 Zr (4 at 3.08 and 4 at 3.20 Å) [cuboctahedron]", "Cu": "8 Zr (4 at 2.83 and 4 at 2.84 Å) and 4 Cu at 3.08 Å [cuboctahedron]", "Al1": "8 Zr (4 at 2.96 and 4 at 2.99 Å) and 4 Al at 3.08 Å [cuboctahedron]", "Al2": "8 Zr (4 at 3.00 and 4 at 3.02 Å) and 4 Al at 3.08 Å [cuboctahedron]"}, "shortest_distances_of_other_pairs_Å": {"Cu–Al": 3.84}, "lowest_mixture_of_other_formulas": [{"formula": "Zr4Al3", "space_group": "P6/mmm", "share_of_atoms": 0.667, "formation_energy_eV_per_atom": -0.512, "structure_is_from": "the Materials Project"}, {"formula": "Zr2Cu", "space_group": "I4/mmm", "share_of_atoms": 0.209, "formation_energy_eV_per_atom": -0.128, "structure_is_from": "the Materials Project"}, {"formula": "Zr7Cu10", "space_group": "Cmce", "share_of_atoms": 0.124, "formation_energy_eV_per_atom": -0.183, "structure_is_from": "the Materials Project"}], "energy_above_that_mixture_meV_per_atom": 83}, "notes_on_the_results": {"notes": ["No lower state came from starting with parallel or opposed spins. The first, coarse run had moments, which died in the relaxation."]}, "run_times": {"relaxation_and_ground_state": ["The learned potential PET-MAD, first guess at the structure, which DFT may not use (7 atoms): 14 s on 4 vCPUs (AMD EPYC).", "r²SCAN single point, 9 runs (7 atoms): from 8 s (256 k-points, light settings) to 21 s (256 k-points, spin-polarised, light settings) on 4 vCPUs (AMD EPYC), summing to 2.2 min.", "r²SCAN single point, 3 runs (14 atoms, 128 k-points, spin-polarised, light settings): 17 to 18 s each on 16 vCPUs (AMD EPYC), summing to 53 s.", "r²SCAN relaxation, 3 runs (7 atoms): from 11 s (648 k-points, 4 steps) to 18 s (288 k-points, spin-polarised, 5 steps) on 16 vCPUs (AMD EPYC), summing to 44 s.", "r²SCAN single point with band energies (7 atoms, 324 k-points, bands at 198 k-points): 28 s on 4 vCPUs (AMD EPYC).", "Together these used 38 vCPU-minutes."]}}